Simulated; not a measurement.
{"formula": "SrLa2Al2O7", "space_group": "I4/mmm", "property": "point defect", "of": {"defect": "Tb on La's site"}, "method": {"name": "r²SCAN supercell at one k-point, searched from several starting structures in PBEsol, corrected for its size, and set against HSE06's band edges, with the 4f electrons of Tb held in the core, as many as Tb³⁺ has", "program": "VASP 6.6.1, with our DFT code for the band edges and the permittivity, and pydefect 0.10.1 for the correction", "known_error": "This sort of defect wasn't checked systematically, but donors' levels deeper than 0.1 eV were 0.4 eV from measured ones on average, and anion vacancies' 0.6 eV; any level at which the 4f shell of Tb gains or loses an electron is missing, and so is any charge that needs one; formation energies were 0.5 eV off for Schottky and Frenkel pairs, nearly all in halides, and a like calculation of neutral oxygen vacancies was 0.8 eV off."}, "notes": ["Charges from +2 to −2 were calculated, in a supercell of 108 atoms whose images lie 11.3 Å apart. There, at one mean-value k-point, away from Γ, VASP relaxed 17 defect structures with PBEsol, and then, with r²SCAN, the best at each charge that the defect held. A relaxation stops, often at its first step in the second functional, once it is predicted to gain under 4 meV more in the first or 8 meV in the second, and that gain is counted. One that runs out of steps may have up to 50 meV left. The size correction (after Kumagai and Oba) uses a static permittivity of 20 to 26 by axis.", "O₂ is taken as no richer than at 1000 K and 1 bar, and all else is at 0 K.", "An electron that might trap itself beside it wasn't sought. Only the nearest neighbours are listed, so longer bonds may be left out. HSE06 often makes so wide a gap too narrow, by a few tenths of an eV or, in the widest, by over 2 eV, so levels may lie further from one edge or both than is given, and one just inside the true gap may be missed. The edges' error also passes into the formation energies of charged states, and of those with a shallow or localised carrier.", "The remaining notes are on the crystal's structure and ground state.", "The gap in r²SCAN is typically 20 to 30% too narrow, by our tests."], "caution": "Some of these results are doubtful; see the notes after them.", "structure": {"cell": {"a": 3.751, "c": 20.582}, "sites": [["Sr", "2a", 0, 0, 0], ["La", "4e", 0, 0, 0.1801], ["Al", "4e", 0, 0, 0.4107], ["O", "2b", 0, 0, 0.5], ["O", "4e", 0, 0, 0.2992], ["O", "8g", 0, 0.5, 0.099]], "relaxed_in": "r²SCAN", "starting_structure": "a calculated one from the Materials Project"}, "values": {"host_band_gap_eV": 4.38, "stable_charges": [0], "transition_levels": [], "formation_energy_with_fermi_level_at_valence_band_top_eV": {"0": 0.1}, "formation_energy_with_fermi_level_in_mid_gap_eV": 0.1, "growth_for_these_energies": {"favours_the_defect": "most", "chemical_potentials_from_elements_at_0_K_eV": {"Tb": -8.03, "La": -7.79}, "in_equilibrium_with": ["the phases into which the crystal would decompose, in its place", "solid LaAlO₃ from the Materials Project", "solid SrLaAlO₄ from our own calculations", "solid Tb₂O₃ from the Materials Project", "solid Sr₃Al₄O₉ (structure by analogy)"]}}, "ground_state": {"method": "r²SCAN", "program": "our DFT code", "energy_above_hull_meV_per_atom": 8, "magnetic_order": "none"}, "notes_on_the_results": {"notes": ["Aligned by the mean electrostatic potential, HSE06's valence-band top lies 0.78 eV below r²SCAN's, and its conduction-band bottom 0.28 eV above r²SCAN's, whose gap is 3.31 eV with the supercell's settings. Unless it is said below, a deep level stays put while those edges move, so its depth changes by that edge's shift.", "At a charge of 0, it has 9 O at 2.33 to 2.68 Å, where La had 9 O at 2.45 to 2.69 Å. At a charge of +1 the defect has the localised hole. It is shared by two O, which close from 2.60 to 2.46 Å and hold 35% and 30% of its orbital.", "At a charge of +2 it or the atoms near it can rearrange, but the best such structure that was found misses being stable by 0.53 eV where it comes nearest: it has 9 O at 2.30 to 2.77 Å, where La had 9 O at 2.45 to 2.69 Å, and one O atom has moved 1.8 Å towards the defect's site, and two O have formed a bond of 1.48 Å.", "The competing phases have Tb only as trivalent, so a real phase with another valence could raise the defect's least cost. These energies put the crystal 8 meV per atom above its competing phases of other formulas, which is within the functional's error, so it is taken as level with them, which narrows the chemical potentials' range or fixes them.", "The following capture's numbers are only for information, and aren't settled, since the energy of one of its two charges isn't. At a charge of +1 the defect can capture an electron from the conduction-band bottom, which frees 3.98 eV. The atoms then move, by 2.3 amu^½ Å in mass-weighted distance, and give 0.88 eV to phonons, so the emission peaks at 3.10 eV. Of that relaxation, 0.34 eV is the correction for the cell's size, mostly for the ions' polarisation beyond it. The motion and its forces are only those within the cell. By the forces that set off that motion, the phonons' mean energy is 63 meV, and so the Huang–Rhys factor is 14. That makes the band 0.55 eV wide at half its height in the cold, and 0.60 eV at 300 K. The two states' parabolas cross 2.7 eV up, which is the classical barrier to capture without light. Any error in HSE06's gap passes into these energies.", "The 4f electrons of Tb are held in the core, so any band edge, level or trapping that they would bring is left out. Much of the conduction-band bottom lies on La, whose 4f levels r²SCAN misplaces, so the defect's levels are less sure than usual. Not every starting structure settled in the search for a distortion that traps a hole at a charge of 0, so a lower state at a charge of +1 may have been missed.", "A hole traps itself beside it by 0.40 eV, and in the perfect crystal by 0.51 eV, so the defect hardly binds it, and the energy and levels at a charge of +1 aren't counted.", "These numbers aren't settled, and are only for information. With the Fermi level at the valence-band top, the formation energy came out at 0.24 eV at a charge of +2 and −0.29 eV at +1. A localised carrier's energy is from an orbital of the distorted cell without it, and moves with its band edge from r²SCAN to HSE06. Counted from the valence-band top, the runs put the level (+1/0) at 0.40 eV."]}, "run_times": {"this_property": ["Our DFT code, r²SCAN single point (12 atoms, 72 k-points): 7 s on 4 vCPUs (Intel Xeon Platinum 8488C).", "Our DFT code, HSE06 single point with band energies (12 atoms, 49 k-points, bands at 4 k-points): 49 s on 16 vCPUs (AMD EPYC).", "Our DFT code, r²SCAN single point with band energies (12 atoms, 144 k-points, bands at 4 k-points): 8 s on 4 vCPUs (Intel Xeon).", "Our DFT code, r²SCAN DFPT Γ-point phonons, permittivity and Born charges with their ground state (12 atoms, 72 k-points, further k-points of its own for the field's response): 82 s on 4 vCPUs (Intel Xeon Platinum 8124M).", "pydefect, finite-size charge corrections, 19 runs: 2 to 8 s each on 4 vCPUs, summing to 67 s.", "Its runs, timed or not, include those on the perfect crystal, and any on an element, but not those behind its hull of competing phases."]}}